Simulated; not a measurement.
{"formula": "Mn6CoRh", "space_group": "P4/mmm", "property": "magnetic moments under pressure", "method": {"name": "r²SCAN, from cells of slightly less and more volume with the shape and atoms relaxed, at 0 K", "program": "dft", "known_error": "In our tests of r²SCAN on three strongly magnetic metals, the net moment's fall with pressure was within 12% of the measured one in two of them, but three times too small in YFe₂, and in 29 crystals whose d ln m/d ln V was 1 or more, another meta-GGA found no magnetic order in half, and typically differed by a factor of two in the rest."}, "notes": ["r²SCAN can give V, Cr or Mn moments that are too large, or that the real metal lacks, and may then make it far too soft. In one test, on ten metals in which a third or more of the atoms were of those elements and had at least 1 μB, three bulk moduli were 24 to 43% below the measured ones, and the rest within 18%.", "The remaining notes are on the crystal's structure and ground state.", "r²SCAN puts the magnetic metals Cr, Fe and Co too low in energy beside many of their compounds, so one that has been made can seem unstable, most of all where that element is among its competing phases.", "r²SCAN can give a metal moments that are too large, or that the real one lacks, and can choose the wrong order.", "r²SCAN's large moments on Mn made several metals' volumes over 5% too large in our tests."], "structure": {"cell": {"a": 3.895, "c": 7.061}, "sites": [["Mn", "1a", 0, 0, 0], ["Mn", "1b", 0, 0, 0.5], ["Mn", "4i", 0, 0.5, 0.2402], ["Co", "1c", 0.5, 0.5, 0], ["Rh", "1d", 0.5, 0.5, 0.5]], "relaxed_in": "r²SCAN", "starting_structure": "a calculated one from the Alexandria database"}, "values": {"log_moment_slope_with_log_volume": 0.87, "hydrostatic_bulk_modulus_GPa": 99.5}, "ground_state": {"method": "r²SCAN", "program": "dft", "energy_above_hull_meV_per_atom": 50, "magnetic_order": "ferrimagnetic"}, "notes_on_the_results": {"notes": ["With 2% less and more volume (steps of 0.02 in ln V), and the shape and atoms relaxed, in the same magnetic order, the pressure changes by +2.40 and −1.58 GPa, which is a bulk modulus of 99.5 GPa. Each 1% of volume changes a by 0.56% and c by −0.12%.", "The integral of the spin density's size, which is 3.07 μB per atom, changes by −1.64% when squeezed and by +1.86% when stretched, so d ln m/d ln V is 0.87. The net moment changes by −0.131 and +0.238 μB per formula unit."]}, "run_times": {"this_property": ["r²SCAN relaxation in a fixed cell, 7 runs (8 atoms, 810 k-points, spin-polarised): from 11 s (1 step) to 57 s (3 steps) on 16 vCPUs, summing to 2.9 min."]}}